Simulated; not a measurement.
{"property": "XPS core-level shifts at a defect", "host": "fluorite CeO₂", "formula": "CeO2", "space_group": "Fm-3m", "defect": "a vacancy of O", "symbol": "v_O(+2)", "charge": 2, "series": ["Core-level shifts of the host's atoms around native defects in fluorite CeO₂"], "method": "Every value is calculated by DFT, and not measured, in the plane-wave PAW program VASP 6.6.1. The cell has 120 sites, on a lattice from r²SCAN in our DFT code, with one mean-value k-point, a cutoff of 410 eV and the PAW files Ce and O. The start is the lowest state of this charge in an earlier search of many sites, shapes and spins, in r²SCAN and HSE06. Its relaxation is in the meta-GGA r²SCAN, as a closed shell. That state's bonds, charges and core levels are used to choose at most three atoms, within 5.5 Å of the defect. On that structure, r²SCAN, the screened hybrid HSE06 and the GGA PBEsol give each one's binding energy as the difference of two total energies (ΔSCF), without and with a whole core hole. Its electron leaves the cell, the valence electrons relax, and the atoms and the other core electrons are held. The hole has no spin, and there is no spin–orbit coupling. Such an energy holds a constant of the PAW file, so only its shift is given, from a reference in the same supercell. Our own code aligns each cell with the perfect one by its far atoms' core levels, and takes out the potential of a charged defect's images, as Kumagai and Oba's point charges (Phys. Rev. B 89, 195205) in the crystal's calculated static permittivity. Bader charges are from critic2, with the smooth valence density summed in the whole density's basins, so they can differ from all-electron ones. The warm-ups start from neutral atoms' density, which in a charged cell draws a harmless warning from VASP's mixer (BRMIX).", "definitions": "A positive shift is to a higher binding energy. It's that between two peaks of one sample, with one Fermi level, in the limit of few defects. A defect that moves the Fermi level also moves all the peaks together, which isn't counted. A charged defect's own potential is counted, with no screening by free carriers or by a nearby defect of the other sign. The initial-state part is from the Kohn–Sham core level in the ground state, and the screening part is the rest, which is negative where the electrons screen the hole better than at the reference. The final state is the one that an SCF with a closed shell reached, and there are no satellites, widths or intensities. Few atoms lie beside a dilute defect, so a shift doesn't show that its peak could be seen. A small v is a vacancy.", "lab_check": "This method missed its lab check, whose mark was a mean miss of 25%. On 36 shifts of a host's atom with one or two known bonds changed, r²SCAN's mean miss was 0.63 eV, or 56% of the measured shifts' mean size (59% in HSE06 and 52% in PBEsol). Of the 34 that were measured at 0.3 eV or more, it gave 33 the right sign and 1 almost no shift, but it gave the smaller shift of Si–H in silicon the wrong sign. All are lines of O, C, Si, Ge or As, so no metal's line was checked, and none was measured at a lone defect in a bulk crystal. They are of the same bond at a surface, at an interface or in a film, where its strain, screening and charge differ. Our shift was too large in 13 of the 14 where our defect was charged (mostly O–H), and too small in 15 of the 22 where it was neutral. On 6 shifts between two forms of a guest, mostly in heavily doped or implanted samples, r²SCAN's mean miss was 2.55 eV (89%), with every sign right. Most of that miss is from two shifts in SiO₂ between forms of opposite charge, which it made about 2.5 times too large.", "known_error": "In our tests in r²SCAN, a cell about twice as large moved 35 shifts at 16 charged defects by a mean 0.02 eV (1.5% of their mean size) and at most 0.08, and 12 shifts at 6 neutral ones by a mean 0.04 eV (6%) and at most 0.15, at a deep defect in silicon. A cutoff of 600 eV with harder PAW files for the light elements moved 20 shifts by a mean 0.01 eV (0.7%). Like atoms' core levels in the perfect cells differ by up to 0.04 eV, and mostly by under 0.01, so a shift of under 0.1 eV means little. Searching 61 defects again, with three times the random moves, found a lower state at 7 of their 183 stable charges (4%).", "lines": [{"line": "O 1s", "atom": "O5", "which": "of the O at and around the defect, the one with the largest initial-state shift, which is on or near a site of its own, 2.5 Å from the nearest part of the defect", "neighbours_in_r²SCAN": "4 Ce at 2.30 to 2.50 Å", "Bader_charge_in_r²SCAN_e": -1.22, "against": "the line of O in the perfect crystal", "shift_eV": {"r²SCAN": 0.28, "HSE06": 0.31, "PBEsol": 0.25}, "agreement_between_methods": "The three methods agree on the sign. They span 0.06 eV, or 21% of their mean size.", "parts_in_r²SCAN_eV": {"initial_state": 0.28, "screening": 0.0}, "alignment_and_images_included_in_r²SCAN_eV": 0.14, "reference_sites_in_r²SCAN": [{"neighbours": "4 Ce at 2.35 Å", "Bader_charge_e": -1.19}]}], "structure_in_r²SCAN": {"shape": "A 4-fold site of O is empty.", "largest_force_eV_per_Å": 0.02, "triplet_above_the_closed_shell_at_this_structure_and_k_point_eV": 2.21, "nearest_and_most_shifted_atoms": {"columns": "atom, x, y and z (Å from the defect's middle), Bader charge (e), and initial-state shift (eV; Ce 3d and O 1s) from its own site in the perfect crystal, or for one of the defect's own atoms from its reference", "rows": ["O1 0.000 0.000 -2.474 -1.22 +0.26", "O2 2.475 0.000 0.000 -1.22 +0.26", "O3 -2.478 0.005 0.000 -1.22 +0.27", "O4 0.000 0.005 2.478 -1.22 +0.27", "O5 -0.014 -2.491 0.015 -1.22 +0.28", "O6 0.009 2.497 -0.008 -1.22 +0.28", "Ce7 -1.457 -1.451 -1.451 +2.37 +0.13", "Ce8 1.451 -1.451 1.457 +2.37 +0.13", "Ce9 -1.453 1.457 1.453 +2.37 +0.14", "Ce10 1.457 1.455 -1.457 +2.36 +0.13", "O11 2.739 -2.745 0.030 -1.19 +0.23", "O12 -0.030 -2.745 -2.739 -1.19 +0.23", "O13 -2.742 2.747 0.027 -1.18 +0.23", "O14 -0.027 2.747 2.742 -1.18 +0.23", "O15 2.745 0.029 -2.745 -1.19 +0.23", "O16 2.751 -0.026 2.741 -1.19 +0.23", "Ce17 -1.363 -4.054 1.363 +2.40 +0.29", "Ce18 -1.354 4.067 -1.365 +2.40 +0.29", "Ce19 1.365 4.067 1.354 +2.40 +0.29", "Ce20 1.354 -4.071 -1.354 +2.40 +0.28", "Ce21 4.072 1.359 1.358 +2.40 +0.29", "Ce22 -1.358 1.359 -4.072 +2.40 +0.29", "Ce23 -1.368 -1.364 4.075 +2.40 +0.29", "Ce24 -4.075 -1.364 1.368 +2.40 +0.29"]}, "primitive_cell_Å": ["2.7188 -2.7188 0.0000", "-2.7188 0.0000 -2.7188", "2.7188 2.7188 0.0000"], "supercell_matrix": [[4, 3, 2], [2, 3, -1], [-2, 2, 1]], "nearest_image_Å": 12.8}, "run_times": ["r²SCAN relaxation in VASP, with core levels and a triplet's single point (119 atoms): 911 s on 16 vCPUs (AMD EPYC).", "r²SCAN relaxation of the perfect cell in VASP, with core levels (120 atoms): 518 s on 16 vCPUs (AMD EPYC).", "r²SCAN single points without a core hole and with each, in VASP, from a semilocal warm-up, 2 runs (119 to 120 atoms): 1,054 to 1,468 s each on 16 vCPUs (AMD EPYC).", "HSE06 single point without a core hole, in VASP, from a semilocal warm-up, 2 runs (119 to 120 atoms): 1,668 to 2,691 s each on 16 vCPUs (AMD EPYC).", "HSE06 single point with a core hole, in VASP, from a semilocal warm-up, 2 runs (119 to 120 atoms): 2,179 to 2,450 s each on 16 vCPUs (AMD EPYC).", "PBEsol single points without a core hole and with each, in VASP, from a semilocal warm-up, 2 runs (119 to 120 atoms): 474 to 596 s each on 16 vCPUs (AMD EPYC).", "PBEsol single point without a core hole, in VASP, from a semilocal warm-up (120 atoms): 171 s on 16 vCPUs (AMD EPYC).", "r²SCAN single point in VASP, and its Bader charges in critic2, 2 runs (119 to 120 atoms): 347 to 401 s each on 16 vCPUs (AMD EPYC, Intel Xeon)."]}